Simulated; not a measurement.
{"formula": "Cd4ZnSe5", "space_group": "R3m", "property": "dielectric response", "method": {"name": "r²SCAN perturbation theory for the field, and r²SCAN+rVV10 finite displacements for the vibrations, at 0 K", "program": "dft", "known_error": "In our tests against measurements, in r²SCAN, electronic permittivities of main-group and closed-shell compounds were typically 4% too high (65 crystals), and static ones under 20 were 4% off (85, mostly measured at room temperature)."}, "notes": ["In our tests on crystals that have gaps under 1.5 eV and no Pb or Bi, the electronic permittivity was up to 40% off.", "The indices and the reflectance, at normal incidence, hold well below the gap and above the vibrations, and the polarisability is by Clausius and Mossotti's relation. A single permittivity is a mean over directions, and the single index and the reflectance follow from the mean electronic permittivity. The principal indices are listed lowest first, and the birefringence is their spread.", "Tensors have x along a and y in the plane of a and b, and a Born tensor is that of the atom at its site's listed position, with a row for each direction of the field. An element's sites are numbered in the structure's order.", "The listed frequencies are harmonic, at Γ and transverse, with each degenerate set given once. Stability away from Γ wasn't calculated.", "The static permittivity is for a cell that keeps its shape, so it leaves out any part from a piezoelectric strain."], "caution": "Some of these results are doubtful; see the notes after them.", "structure": {"cell": {"a": 4.24, "c": 52.336}, "sites": [["Cd", "3a", 0, 0, 0], ["Cd", "3a", 0, 0, 0.1965], ["Cd", "3a", 0, 0, 0.4018], ["Cd", "3a", 0, 0, 0.5983], ["Zn", "3a", 0, 0, 0.7986], ["Se", "3a", 0, 0, 0.0503], ["Se", "3a", 0, 0, 0.2468], ["Se", "3a", 0, 0, 0.4523], ["Se", "3a", 0, 0, 0.6485], ["Se", "3a", 0, 0, 0.8452]], "relaxed_in": "r²SCAN+rVV10", "starting_structure": "a calculated one from the Alexandria database"}, "values": {"static_permittivity": 9.95, "electronic_permittivity": 6.55, "ionic_permittivity": 3.4, "refractive_index": 2.56, "principal_refractive_indices": [2.557, 2.557, 2.565], "birefringence": 0.009, "reflectance_below_the_gap": 0.192, "electronic_polarisability_Å3_per_formula_unit": 42.1, "static_permittivity_tensor": [[10.1, 0, 0], [0, 10.1, 0], [0, 0, 9.74]], "electronic_permittivity_tensor": [[6.54, 0, 0], [0, 6.54, 0], [0, 0, 6.58]], "born_charges_e": [{"site": "Cd1", "mean": 2.22, "tensor": [[2.19, 0, 0], [0, 2.19, 0], [0, 0, 2.28]]}, {"site": "Cd2", "mean": 2.22, "tensor": [[2.17, 0, 0], [0, 2.17, 0], [0, 0, 2.32]]}, {"site": "Cd3", "mean": 2.21, "tensor": [[2.19, 0, 0], [0, 2.19, 0], [0, 0, 2.24]]}, {"site": "Cd4", "mean": 2.21, "tensor": [[2.19, 0, 0], [0, 2.19, 0], [0, 0, 2.27]]}, {"site": "Zn", "mean": 2.18, "tensor": [[2.28, 0, 0], [0, 2.28, 0], [0, 0, 2.0]]}, {"site": "Se1", "mean": -2.21, "tensor": [[-2.17, 0, 0], [0, -2.17, 0], [0, 0, -2.3]]}, {"site": "Se2", "mean": -2.21, "tensor": [[-2.18, 0, 0], [0, -2.18, 0], [0, 0, -2.27]]}, {"site": "Se3", "mean": -2.23, "tensor": [[-2.35, 0, 0], [0, -2.35, 0], [0, 0, -1.98]]}, {"site": "Se4", "mean": -2.21, "tensor": [[-2.18, 0, 0], [0, -2.18, 0], [0, 0, -2.27]]}, {"site": "Se5", "mean": -2.18, "tensor": [[-2.13, 0, 0], [0, -2.13, 0], [0, 0, -2.29]]}], "infrared_active_frequencies_cm-1": [23, 24, 29, 41, 73, 76, 123, 131, 165, 173, 175, 178, 178, 181, 194, 199, 208, 227], "permittivity_that_each_adds": [0.0, 0.0, 0.0, 0.01, 0.0, 0.0, 0.0, 0.02, 1.05, 1.09, 0.04, 0.97, 0.03, 0.13, 0.0, 0.02, 0.0, 0.04], "other_optical_frequencies_cm-1": [], "highest_polar_longitudinal_frequency_cm-1": 232}, "ground_state": {"method": "r²SCAN+rVV10", "program": "dft", "energy_above_hull_meV_per_atom": 18, "magnetic_order": "none"}, "notes_on_the_results": {"notes": ["The least direct gap is only 1.05 eV in r²SCAN, whose gaps are usually too narrow, so the electronic permittivity and the figures that follow from it may be too large. In our tests r²SCAN's ε∞ was 7% above measurement in GaAs, but 29% in Cu₂O, whose band edge has d states.", "Of the 3.40 that the ions add to the mean permittivity, 1.09 comes from the vibration at 173 cm⁻¹ (kinetic energy 60% Se and 39% Cd), 1.05 from that at 165 cm⁻¹ (49% Se and 49% Zn) and 0.97 from that at 178 cm⁻¹ (60% Se and 35% Cd). The polar vibrations' mean frequency, weighted by what each adds and taken over inverse squares, is 172 cm⁻¹. That leaves out those under 165 cm⁻¹, which together add only 0.04.", "The lowest optical vibration's kinetic energy is 52% Cd and 40% Se, and the highest one's 52% Se and 42% Zn.", "The remaining notes are on the crystal's structure and ground state.", "At its size, the gap in r²SCAN+rVV10 is typically 20 to 40% too narrow, by our tests, and can be under half the real one."]}, "run_times": {"this_property": ["r²SCAN+rVV10 finite-difference Γ-point phonons with their ground state (10 atoms, 100 k-points): 1.8 min on 16 vCPUs (AMD EPYC).", "r²SCAN DFPT permittivity and Born charges with their ground state (10 atoms, 100 k-points, 675-point k-mesh for the density and further k-points of its own for the field's response): 94 s on 16 vCPUs (AMD EPYC).", "Together these used 53 vCPU-minutes."]}}